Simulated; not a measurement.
{"formula": "LiZnN", "space_group": "F-43m", "property": "relaxed structure and ground state", "method": {"name": "BEEF-vdW", "program": "VASP 6.6.1", "in_general": "The crystal is relaxed with density functional theory in VASP, a plane-wave PAW code, using BEEF-vdW, a nonlocal van der Waals functional that was trained on molecules, solids and surfaces, with spin. DFT starts from a learned potential's guess (PET-MAD or PET-OMat) where that lies near the starting structure, and from the starting structure too where the guess goes far. A few collinear magnetic orders are tried wherever a moment survives, and the relaxation keeps the starting symmetry unless such an order lowers it. All this is at 0 K, for perfectly ordered crystals, without zero-point energy, spin–orbit coupling or a Hubbard U. VASP gives the energies, forces and stresses, and our own optimiser moves the atoms and the cell, with the stress corrected for the finite cutoff."}, "values": {"volume_Å3_per_atom": 10.11, "density_g_per_cm3": 4.73, "formation_energy_eV_per_atom": -0.243, "band_gap_eV": 0.54, "least_direct_gap_eV": 0.54, "magnetic_order": "none"}, "structure": {"cell": {"a": 4.951}, "sites": [["Li", "4a", 0, 0, 0], ["Zn", "4b", 0.5, 0.5, 0.5], ["N", "4c", 0.25, 0.25, 0.25]], "relaxed_in": "BEEF-vdW", "starting_structure": "a measured one from the Crystallography Open Database", "before_relaxation": {"space_group": "F-43m", "cell": {"a": 4.877}, "sites": [["Li", "4a", 0, 0, 0], ["Zn", "4b", 0.5, 0.5, 0.5], ["N", "4c", 0.25, 0.25, 0.25]]}}, "measured": ["Measured at an unlisted temperature: a = 4.877 Å (Juza and Hund, Naturwissenschaften 33, 121, 1946; COD 1528616). Cells that old were often given in kX units, and so may be 0.2% too short. The relaxed volume is 4.6% larger."], "notes_on_the_results": {"notes": ["Relaxed LiZnN: space group F-43m, 3 atoms in the primitive cell, 10.11 Å³ per atom, 4.73 g/cm³", "Neighbours: Li has 4 N at 2.14 Å and 6 Zn at 2.48 Å [LiN₄ tetrahedron]. Zn has 4 N at 2.14 Å and 6 Li at 2.48 Å [ZnN₄ tetrahedron]. N has 4 Zn at 2.14 Å and 4 Li at 2.14 Å [NZn₄Li₄ cube]. The shortest Li–Li distance is 3.50 Å and Zn–Zn 3.50 Å.", "Formation energy: −0.243 eV per atom, from bcc Li (space group Im-3m), hcp Zn (space group P6_3/mmc) and N₂ molecules.", "Magnetism: no moments survive from a start with parallel spins.", "Band gap (BEEF-vdW): 0.54 eV, direct, at Γ."]}, "run_times": {"this_calculation": ["VASP, BEEF-vdW single point, 3 runs (3 atoms): from 7 s (864 k-points) to 14 s (9×9×9 k-mesh) on 16 vCPUs (AMD EPYC), summing to 34 s.", "The learned potential PET-OMat, finite-difference Hessian to precondition DFT's relaxation (3 atoms): 8 s on 4 vCPUs (Intel Xeon).", "VASP, BEEF-vdW relaxation (3 atoms, 7×7×7 k-mesh, 3 steps): 12 s on 16 vCPUs (AMD EPYC).", "VASP, BEEF-vdW single point with band energies (3 atoms, 9×9×9 k-mesh, bands at 134 k-points): 26 s on 16 vCPUs (AMD EPYC).", "Together these used 20 vCPU-minutes."]}}